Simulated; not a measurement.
{"fragment": "cyclo[CCCHCHCH]", "formula": "C5H3", "face": "D0₂₃-ZrAl₃(110)", "about": "Part of a network of reactions for the thermal atomic layer deposition of ZrAl3 on itself. The slab was cut from the crystal at rev-vdW-DF2's lattice (a = 4.007, c = 17.296 Å), and is 8.6 Å thick, with its lowest 57% of atoms held and Al outermost. In rev-vdW-DF2 it had the lowest surface energy of 26 endings of 5 low-index faces that aren't polar, each in its smallest cell, at chemical potentials midway between those of the film's equilibria with its two neighbouring solids. In rev-vdW-DF2's tests of this slab with Cl, CO and an adatom, a finer k-mesh than the energies' moved an energy of adsorption by up to 0.03 eV (1.9%), a wider cell (where the site was the same) by 0.01 eV (0.7%), and more held layers by 0.05 eV (3.6%), where the percentages are of those energies' mean size. The film is taken to be this form of the crystal, though it may grow in another, or be amorphous.", "method": "Plane-wave PAW DFT. rev-vdW-DF2 made the structures and vibrations, from starts that learned potentials proposed, and r²SCAN+rVV10, optB88-vdW and RPBE are single points on those structures. optB88-vdW is close kin to rev-vdW-DF2, so their agreement shows little, and RPBE has no dispersion, so it binds large fragments too weakly. A star marks what is adsorbed. Each fragment is alone in its cell on a clean face, where a film that grows is crowded and rough. Energies are electronic, with no zero-point energy unless they say so. The slab is Al66Zr18, with its lowest 48 atoms held, in a cell of 1.47 nm² by 25 Å, with a dipole correction. Its k-mesh is 2×2 shifted for structures and 3×3 shifted for energies, which are extrapolated from a Gaussian smearing of 0.2 eV. Each energy had a search for lower electronic states. rev-vdW-DF2's also tested for a magnet, and the other methods have spin only where it found one. Free molecules and solids were relaxed in rev-vdW-DF2 too, in cells and meshes of their own, and each method has one cutoff for them and the slab. Atoms count as bonded within 1.22 times the sum of their covalent radii plus 0.1 Å, and hollows of different stacking aren't told apart. Wavenumbers are with the slab held still, so by the reduced mass the stretch of a bond to one of its atoms is too low, by up to about half where that atom is much the lighter.", "search": "The learned potential PET-MAD relaxed 112 starts, which were made by docking it at random sites. It then tried 96 changes to the lowest. Another learned potential relaxed 144 more starts. DFT relaxed 4 of the proposed structures.", "known_errors": ["Against 9 binding energies of H, O and small molecules on Ru, Rh and Ir, derived from measurements, the mean absolute error was 0.33 eV (29% of the mean size) in rev-vdW-DF2, 0.49 (43%) in r²SCAN+rVV10, 0.33 (29%) in optB88-vdW and 0.29 (25%) in RPBE. In rev-vdW-DF2, all of them were too strong. RPBE's error is mostly that of NH₃ and two alkanes, which it binds too weakly or not at all. In rev-vdW-DF2, 7 differences between them of over 0.2 eV (0.61 on average) were 25% off, and 100% had the right sign. So rev-vdW-DF2 missed our pass mark (0.2 eV and 25%, with differences under 50% off and 85% right in sign). Trends between faces are barely tested. No measured case had a halogen, a precursor or a large ligand, or was on Mo or a compound.", "A random 75 early fragments were searched again, about three times as hard and from another seed. In rev-vdW-DF2 that found a state over 0.1 eV lower (3% of a mean formation energy) in 6 of them, by at most 0.8 eV. The larger ones among them had had about 50 to 65 starts on PET-MAD, where later ones have 112."], "first_starts_that_became_something_else_on_PET-MAD": {"[C]1[C]2[CH][CH][CH]12*": 1, "cyclo[CCCHCCH]* + H*": 1}, "formation_energy_eV": {"reaction": "5 CH4(g) → cyclo[CCCHCHCH]* + 8.5 H2(g)", "rev-vdW-DF2": 5.69, "r²SCAN+rVV10": 6.51, "optB88-vdW": 5.65, "RPBE": 7.11, "range": "1.46 eV, 23% of their mean size (0.86 eV without RPBE)", "signs": "agree"}, "in_rev-vdW-DF2": {"bonded": "C to 2 Al and 1 Zr (×2); C to 1 Al (×2)", "bonds_to_the_slab_Å": {"C1–Al(s)": [2.02, 2.44], "C1–Zr(s)": [2.57], "C2–Al(s)": [2.08, 2.54], "C2–Zr(s)": [2.5], "C3–Al(s)": [2.39], "C7–Al(s)": [2.25]}, "own_bonds_Å": {"C1–C2": 1.46, "C2–C3": 1.46, "C3–H4": 1.1, "C3–C5": 1.4, "C5–H6": 1.09, "C1–C7": 1.47, "C5–C7": 1.41, "C7–H8": 1.1}, "bader_charge_e": -2.32, "bader_charges_e": {"C1": -0.91, "C2": -0.86, "C3": -0.28, "H4": 0.03, "C5": -0.03, "H6": 0.04, "C7": -0.36, "H8": 0.04}, "work_function_eV": {"clean": 4.21, "with_it": 4.06}, "d_band_centre_of_the_bonded_atoms_when_clean_eV": 1.24, "largest_move_of_a_slab_atom_Å": 0.23, "wavenumbers_cm-1": "135 156 201 250 270 279 570 582 696 714 815 822 848 993 1024 1042 1075 1120 1261 1364 1371 3037 3041 3114", "poses_and_their_eV_above_it_on_the_structures_mesh": [["C to 2 Al and 1 Zr (×2); C to 1 Al (×2)", 0.0], ["C to 2 Al and 1 Zr (×2)", 0.01], ["C to 1 Al and 1 Zr (×2); C to 1 Al (×2)", 0.38]], "structure_Å": "C1 0.00 0.00 0.83; C2 1.03 -1.02 0.93; C3 0.56 -1.99 1.91; H4 1.19 -2.75 2.40; C5 -0.70 -1.60 2.41; H6 -1.26 -2.10 3.19; C7 -1.07 -0.40 1.76; H8 -1.84 0.28 2.15; Zr(s) 0.51 -0.90 -1.52; Al(s) -2.14 -0.55 -0.22; Al(s) 0.07 1.74 -0.19; Al(s) 2.92 -1.26 0.09; Al(s) 0.94 -3.40 0.02"}, "run_times": ["a search for a fragment's poses with the learned potential PET-MAD (92 atoms): 642 s on 16 vCPUs (AMD EPYC).", "relaxations with a learned potential, and not DFT (92 atoms): 21 s on one shared H100.", "rev-vdW-DF2 relaxation of a slab, 5 runs (84 to 92 atoms): 34 to 476 s each on 16 vCPUs (Intel Xeon).", "rev-vdW-DF2 single point on a slab, with a search for lower electronic states, 4 runs (84 to 92 atoms): 63 to 306 s each on 16 vCPUs (AMD EPYC, Intel Xeon).", "r²SCAN+rVV10 single point on a slab, with a search for lower electronic states, 2 runs (84 to 92 atoms): 99 to 114 s each on 16 vCPUs (AMD EPYC).", "optB88-vdW single point on a slab, with a search for lower electronic states, 2 runs (84 to 92 atoms): 56 to 106 s each on 16 vCPUs (AMD EPYC, Intel Xeon).", "RPBE single point on a slab, with a search for lower electronic states, 2 runs (84 to 92 atoms): 26 to 31 s each on 16 vCPUs (AMD EPYC).", "rev-vdW-DF2 force constants of an adsorbate by finite differences in the DFT code, 2 runs (92 atoms): 310 to 321 s each on 16 vCPUs (AMD EPYC)."]}